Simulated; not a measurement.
{"formula": "LiTlNd2Mo4O16", "space_group": "C2/c", "property": "point defect", "of": {"defect": "Tl vacancy"}, "method": {"name": "r²SCAN supercell at one k-point, searched from several starting structures in PBEsol, corrected for its size, and set against HSE06's band edges", "program": "VASP 6.6.1, with our DFT code for the band edges and the permittivity, and pydefect 0.10.1 for the correction", "known_error": "This sort of defect wasn't checked systematically, but donors' levels deeper than 0.1 eV were 0.4 eV from measured ones on average, and anion vacancies' 0.6 eV, and localised holes were up to 0.8 eV too deep; formation energies were 0.5 eV off for Schottky and Frenkel pairs, nearly all in halides, and a like calculation of neutral oxygen vacancies was 0.8 eV off."}, "notes": ["Charges from +1 to −1 were calculated, in a supercell of 144 atoms whose images lie 10.3 Å apart. There, at one mean-value k-point, away from Γ, VASP relaxed seven defect structures with PBEsol, and then, with r²SCAN, the best at each charge that the defect held. A relaxation stops, often at its first step in the second functional, once it is predicted to gain under 4 meV more in the first or 8 meV in the second, and that gain is counted. One that runs out of steps may have up to 50 meV left. The size correction (after Kumagai and Oba) uses a static permittivity of 11.8 to 16.1 by axis.", "In such a compound of Mo and Tl, HSE06's gap may be too wide as well as too narrow, and the levels' depths err with it. The edges' error also passes into the formation energies of charged states, and of those with a shallow or localised carrier.", "The remaining notes are on the crystal's structure and ground state.", "Nd is calculated as trivalent, with its 4f electrons held in the core, so their moment and levels are left out. Its PAW file is pslibrary's, regenerated with an added f projector that was set by agreement with VASP.", "The gap in r²SCAN is usually too narrow, but the 4f levels that are left out, above all Pr's and Tb's, can really lie inside a wide gap, and make the real one narrower still.", "The ground state's values with spin–orbit coupling are our DFT code's without it, plus the changes that VASP finds in r²SCAN, since our DFT code can't add it with our PAW files that hold 4f electrons in the core."], "caution": "Some of these results are doubtful; see the notes after them.", "values": {"host_band_gap_eV": 3.81, "stable_charges": [0, -1], "further_charges_may_be_stable": true, "transition_levels": [{"charges": "0/-1", "above_valence_band_eV": 0.9, "below_conduction_band_eV": 2.92, "kind": "hole localised at the defect"}], "formation_energy_with_fermi_level_at_valence_band_top_eV": {"0": 1.69, "-1": 2.58}, "formation_energy_with_fermi_level_in_mid_gap_eV": 0.68, "growth_for_these_energies": {"favours_the_defect": "most", "chemical_potentials_from_elements_at_0_K_eV": {"Tl": -1.49}, "in_equilibrium_with": ["O₂ gas at 1000 K and 1 bar", "solid Li₂MoO₄ from the Materials Project", "solid Nd₂Mo₃O₁₂ from the Materials Project", "solid Nd₂Mo₄O₁₅ from the Materials Project"]}, "opposite_growth": {"chemical_potentials_from_elements_at_0_K_eV": {"Tl": -0.19}, "in_equilibrium_with": ["solid Li₂MoO₄ from the Materials Project", "solid TlNdMo₂O₈ from the Materials Project", "solid MoO₂ from the Materials Project", "solid Nd₂MoO₆ from the Materials Project"], "adds_to_formation_energy_eV": 1.3}, "unpaired_electrons": {"0": 1, "-1": 0}}, "structure": {"cell": {"a": 5.331, "b": 12.956, "c": 19.656, "beta": 93.43}, "sites": [["Li", "4e", 0, 0.1848, 0.25], ["Tl", "4e", 0, 0.4649, 0.25], ["Nd", "8f", -0.0001, 0.3536, 0.0337], ["Mo", "8f", 0.0127, 0.2474, 0.6495], ["Mo", "8f", 0.0168, 0.0621, 0.0929], ["O", "8f", 0.1024, 0.0936, 0.3298], ["O", "8f", 0.1263, 0.3635, 0.8296], ["O", "8f", 0.1509, 0.1658, 0.0431], ["O", "8f", 0.1704, 0.2611, 0.5694], ["O", "8f", 0.2222, 0.044, 0.6022], ["O", "8f", 0.231, 0.2119, 0.715], ["O", "8f", 0.235, 0.1561, 0.8651], ["O", "8f", 0.2452, 0.4802, 0.5401]], "relaxed_in": "r²SCAN", "starting_structure": "a calculated one from the Materials Project"}, "ground_state": {"method": "r²SCAN", "program": "our DFT code", "energy_above_hull_meV_per_atom": 0, "magnetic_order_without_4f_moments": "none"}, "notes_on_the_results": {"notes": ["Aligned by the mean electrostatic potential, HSE06's valence-band top lies 0.39 eV below r²SCAN's, and its conduction-band bottom 0.38 eV above r²SCAN's, whose gap is 3.05 eV with the supercell's settings. These values leave out spin–orbit coupling, which hardly changes the ground state's gap. The 4f electrons of Nd are held in the core, so any band edge, level or trapping that they would bring is left out. Unless it is said below, a deep level stays put while those edges move, so its depth changes by that edge's shift.", "At the level (0/−1) the hole is localised on a single Tl (one with 4 O neighbours). Its energy is taken from the orbital that it empties, in the distorted cell with that orbital filled, since r²SCAN would spread it out, and moves with the valence-band top from r²SCAN to HSE06. In our tests holes that spread this far over their neighbours came out 0.2 to 0.3 eV too deep in a cell of the usual size. It isn't known whether the defect can turn positive, since no starting structure put a second hole into the first one's distortion.", "At a charge of −1, its 10 nearest O (at first 2.77 to 3.18 Å away) move about 0.05 Å outwards. At a charge of 0 the defect has the localised hole. 46% of its orbital is on one Tl, with 16% in all on two O nearby. The Tl's 4 bonds to O, of 2.74 to 2.81 Å, shorten by between 0.01 and 0.30 Å. The Tl moves 0.35 Å relative to those neighbours.", "The following capture's numbers are only for information, and aren't settled, since the carrier is loosely trapped, and in GaN such a one's emission came out 0.8 eV too low. At a charge of 0 the defect can capture an electron from the conduction-band bottom, which frees 2.92 eV. The atoms then move, by 8.4 amu^½ Å in mass-weighted distance, and give 0.99 eV to phonons, so the emission peaks at 1.93 eV. Of that relaxation, 0.19 eV is the correction for the cell's size, mostly for the ions' polarisation beyond it. The motion and its forces are only those within the cell. By the forces that set off that motion, the phonons' mean energy is 58 meV, and so the Huang–Rhys factor is 17. That makes the band 0.56 eV wide at half its height in the cold, and 0.63 eV at 300 K. The two states' parabolas cross 0.94 eV up, which is the classical barrier to capture without light. Any error in HSE06's gap passes into these energies.", "At a charge of +1, r²SCAN's own state would be stable. It is left out, since this method can't put a further hole's energy on the same footing as the trapped first one's, so the defect may well turn positive.", "These further numbers aren't settled. A state at a charge of +1 isn't counted, since this method can't put a further, loosely held hole on the same footing as the trapped first one. If it is counted, then by r²SCAN's own states, at +1 and −1, without the trapped one, (+1/−1) lies 0.71 eV above the valence-band top.", "By this method a hole also traps itself in the perfect crystal, by 0.63 eV, so no more than the rest of its depth binds it to the defect.", "O₂ is taken as no richer than at 1000 K and 1 bar, and all else is at 0 K. With the Fermi level less than 1.23 eV below the conduction-band bottom its energy is below zero, so it would form until it had pushed the Fermi level back."]}, "run_times": {"this_property": ["Our DFT code, r²SCAN single point, 2 runs (48 atoms): 14 s (20 k-points) and 26 s (75 k-points) on 16 vCPUs (Intel Xeon).", "Our DFT code, HSE06 single point with band energies (48 atoms, 12 k-points, bands at 2 k-points): 4.5 min on 32 vCPUs (Intel Xeon).", "Our DFT code, r²SCAN single point with band energies (48 atoms, 45 k-points, bands at 4 k-points): 31 s on 16 vCPUs (Intel Xeon).", "Our DFT code, r²SCAN DFPT Γ-point phonons, permittivity and Born charges with their ground state (48 atoms, 20 k-points, 72-point k-mesh for the field's response in a reduced basis): 1.8 h on 16 vCPUs (Intel Xeon).", "pydefect, finite-size charge corrections, 12 runs: 2 to 9 s each on 4 vCPUs, summing to 40 s.", "Its runs, timed or not, include those on the perfect crystal, and any on an element, but not those behind its hull of competing phases."]}}